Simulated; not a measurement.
{"formula": "V2WRu", "space_group": "P4/mmm", "property": "relaxed structure and formation energy", "method": {"name": "r²SCAN", "program": "dft", "known_error": "On alloys and other crystals with few anions or none in our tests, it missed measured formation enthalpies by 0.05 eV per atom and volumes by 1.5% on average. Its competing phases and elements may have used any of our builds. Put on one zero, their energies agreed within 0.13 meV per atom in nine of ten, but about one magnetic run in fifty ended in another state."}, "notes": ["A learned potential took the relaxation's first steps, and DFT finished it. No distortion of lower symmetry was looked for, except any that an order of spins or orbitals brings, so the crystal may be unstable against one.", "The values with spin–orbit coupling rest on a further run, with no atom moved. All the others leave it out.", "The hull is built from a list of measured and predicted phases of these elements, in the same method. Most of those were relaxed by a learned potential and then loosely by DFT, which in a few left the potential's cell as it was.", "In our tests the cohesive energies of 22 transition metals missed by 0.4 eV per atom on average, and a compound carries its elements' errors in proportion.", "The states at the Fermi level are averaged over about 0.1 eV.", "The formation energy is relative to bcc V, bcc W and hcp Ru."], "values": {"formation_energy_eV_per_atom": -0.262, "energy_above_hull_meV_per_atom": 19, "cohesive_energy_eV_per_atom": 6.16, "band_gap_eV": 0.0, "states_at_fermi_level_per_eV_per_atom": 0.42, "unenhanced_sommerfeld_coefficient_mJ_per_K2_per_mol_of_atoms": 1.0, "density_g_per_cm3": 11.59, "volume_Å3_per_atom": 13.85, "magnetic_order": "none", "formation_energy_with_spin_orbit_eV_per_atom": -0.255, "band_gap_with_spin_orbit_eV": 0.0, "states_at_fermi_level_with_spin_orbit_per_eV_per_atom": 0.42, "dimensions_of_bonding": 3, "is_polar": false, "nearest_neighbours_Å": {"V–Ru": 2.62, "V–W": 2.62}, "neighbours": {"V": "4 W at 2.62 Å, 4 Ru at 2.62 Å and 6 V (2 at 3.01 and 4 at 3.03 Å)", "W": "8 V at 2.62 Å, 2 W at 3.01 Å and 4 Ru at 3.03 Å", "Ru": "8 V at 2.62 Å, 2 Ru at 3.01 Å and 4 W at 3.03 Å"}, "lowest_mixture_of_other_formulas": [{"formula": "V2Ru", "space_group": "I4/mmm", "share_of_atoms": 0.429, "formation_energy_eV_per_atom": -0.374, "structure_is_from": "OQMD"}, {"formula": "V5Ru3", "space_group": "Cmmm", "share_of_atoms": 0.286, "formation_energy_eV_per_atom": -0.367, "structure_is_from": "Alexandria"}, {"formula": "VW7", "space_group": "P4/mmm", "share_of_atoms": 0.286, "formation_energy_eV_per_atom": -0.056, "structure_is_from": "OQMD"}], "energy_above_that_mixture_meV_per_atom": 19}, "structure": {"cell": {"a": 4.287, "c": 3.015}, "sites": [["V", "2e", 0, 0.5, 0.5], ["W", "1a", 0, 0, 0], ["Ru", "1c", 0.5, 0.5, 0]], "relaxed_in": "r²SCAN", "before_relaxation": {"source": "a calculated one from the Alexandria database", "space_group": "P4/mmm", "cell": {"a": 4.311, "c": 3.042}, "sites": [["V", "2e", 0, 0.5, 0.5], ["W", "1a", 0, 0, 0], ["Ru", "1c", 0.5, 0.5, 0]]}}, "notes_on_the_results": {"notes": ["Another structure of this formula, one built by analogy with a form of V₂MoRu, in space group Fm-3m, lies 20 meV per atom above the crystal.", "No lower state came from starting with parallel or opposed spins."]}, "run_times": {"relaxation_and_ground_state": ["The learned potential PET-OMat, first guess at the structure, which DFT may not use (4 atoms): 8 s on 4 vCPUs (AMD EPYC).", "r²SCAN single point, 9 runs: from 6 s (4 atoms, 512 k-points, light settings) to 22 s (8 atoms, 256 k-points, spin-polarised, light settings) on 4 vCPUs (Intel Xeon), summing to 2.0 min.", "r²SCAN relaxation (4 atoms, 648 k-points, 4 steps): 9 s on 4 vCPUs (Intel Xeon).", "r²SCAN relaxation (4 atoms, 3,630 k-points, 4 steps): 9 s on 16 vCPUs (Intel Xeon).", "r²SCAN single point with band energies (4 atoms, 784 k-points, bands at 354 k-points): 20 s on 4 vCPUs (Intel Xeon).", "r²SCAN single point with density of states (4 atoms, 2,662 k-points): 19 s on 4 vCPUs (Intel Xeon).", "r²SCAN+SOC single point with density of states (4 atoms, 2,662 k-points): 16 s on 16 vCPUs (Intel Xeon).", "Together these used 18 vCPU-minutes."]}}